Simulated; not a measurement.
{"formula": "LiLa2Ge4Si2", "space_group": "Cmmm", "property": "plasma frequency and Fermi velocity", "method": {"name": "r²SCAN", "program": "The DFT code and BoltzTraP2 26.3.1", "known_error": "In our tests on 28 metals, its plasma frequencies missed the measured ones by 13% in the median and were mostly too high, most of all in the magnets Fe and FeSn, at 1.7 and 2.6 times the measured."}, "notes": ["BoltzTraP2 interpolated the bands from 3653 irreducible k-points. The sums over the Fermi surface are at 300 K, without spin–orbit coupling. The plasma frequency is Drude's, unscreened. All electrons are taken to have one mean free path λ, which isn't calculated. Correlations that make electrons heavier are left out."], "structure": {"cell": {"a": 4.083, "b": 22.161, "c": 4.263}, "sites": [["Li", "2a", 0, 0, 0], ["La", "4i", 0, 0.1652, 0], ["Ge", "4i", 0, 0.4415, 0], ["Ge", "4j", 0, 0.0587, 0.5], ["Si", "4j", 0, 0.28, 0.5]], "relaxed_in": "r²SCAN", "starting_structure": "a measured one from the Crystallography Open Database"}, "values": {"plasma_frequency_eV": 4.31, "rms_fermi_velocity_1e5_m_per_s": 7.67, "resistivity_times_mean_free_path_1e-16_ohm_m2": 22.3, "lowest_plasma_frequency_eV": 1.94, "highest_plasma_frequency_eV": 5.29, "resistivity_times_mean_free_path_along_best_axis_1e-16_ohm_m2": 16.1, "resistivity_times_mean_free_path_along_worst_axis_1e-16_ohm_m2": 72.4}, "ground_state": {"method": "r²SCAN", "program": "dft", "energy_above_hull_meV_per_atom": 185, "magnetic_order": "none"}, "notes_on_the_results": {"notes": ["The plasma frequency is 5.29 eV along c, 4.89 along a and 1.94 along b, with a root mean square of 4.31. On their own k-mesh, these sums have 0.26 states per eV and atom at the Fermi level.", "The resistivity times λ is 16.1 × 10⁻¹⁶ Ω m² along c, 17.0 along a and 72.4 along b, with a harmonic mean of 22.3."]}, "run_times": {"this_property": ["r²SCAN single point with band energies (9 atoms, 240 k-points, bands at 85 k-points): 19 s on 4 vCPUs (AMD EPYC).", "r²SCAN single point with band energies, 9 runs (9 atoms, 240 k-points): from 12 s (bands at 238 k-points) to 38 s (bands at 1,827 k-points) on 16 vCPUs (AMD EPYC), summing to 3.3 min.", "BoltzTraP2, band interpolation and Boltzmann transport, 4 runs (9 atoms): from 4 s (5 bands, 85 irreducible k-points) to 11 s (6 bands, 1,368 irreducible k-points) on 4 vCPUs (AMD EPYC), summing to 25 s.", "BoltzTraP2, band interpolation and Boltzmann transport (9 atoms, 6 bands, 3,653 irreducible k-points): 56 s on 32 vCPUs (AMD EPYC).", "Together these used 86 vCPU-minutes."]}}